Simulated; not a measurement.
{"formula": "VSiAs", "space_group": "P4/nmm", "property": "relaxed structure and formation energy", "method": {"name": "r²SCAN", "program": "dft", "known_error": "On compounds other than oxides and halides in our tests, it missed measured formation enthalpies by 0.06 eV per atom and volumes by 1.6% on average. Its competing phases and elements may have used any of our builds. Put on one zero, their energies agreed within 0.13 meV per atom in nine of ten, but about one magnetic run in fifty ended in another state."}, "notes": ["A learned potential took the relaxation's first steps, and DFT finished it. No distortion of lower symmetry was looked for, except any that an order of spins or orbitals brings, so the crystal may be unstable against one.", "The hull is built from a list of measured and predicted phases of these elements, in the same method. Most of those were relaxed by a learned potential and then loosely by DFT, which in a few left the potential's cell as it was.", "In our tests the cohesive energies of 22 transition metals missed by 0.4 eV per atom on average, and a compound carries its elements' errors in proportion.", "The states at the Fermi level are averaged over about 0.1 eV.", "The formation energy is relative to bcc V, diamond Si and black As (not its usual form).", "Our list of phases has no other structure of this formula, so none was compared."], "structure": {"origin_choice": 2, "cell": {"a": 3.389, "c": 7.442}, "sites": [["V", "2c", 0.25, 0.25, 0.2529], ["Si", "2a", 0.75, 0.25, 0], ["As", "2c", 0.25, 0.25, 0.6149]], "relaxed_in": "r²SCAN", "before_relaxation": {"source": "a calculated one, made by putting other elements into a structure from the Materials Project or the Crystallography Open Database and relaxing it with the learned potential PET-OMat", "space_group": "P4/nmm", "origin_choice": 2, "cell": {"a": 3.399, "c": 7.509}, "sites": [["V", "2c", 0.25, 0.25, 0.2525], ["Si", "2a", 0.75, 0.25, 0], ["As", "2c", 0.25, 0.25, 0.6149]]}}, "values": {"formation_energy_eV_per_atom": -0.459, "energy_above_hull_meV_per_atom": 16, "cohesive_energy_eV_per_atom": 4.53, "band_gap_eV": 0.0, "states_at_fermi_level_per_eV_per_atom": 0.16, "unenhanced_sommerfeld_coefficient_mJ_per_K2_per_mol_of_atoms": 0.38, "density_g_per_cm3": 5.98, "volume_Å3_per_atom": 14.24, "magnetic_order": "none", "dimensions_of_bonding": 3, "is_polar": false, "nearest_neighbours_Å": {"Si–Si": 2.4, "V–Si": 2.53, "V–As": 2.59}, "neighbours": {"V": "4 Si at 2.53 Å and 5 As (4 at 2.59 and 1 at 2.69 Å)", "Si": "4 Si at 2.40 Å and 4 V at 2.53 Å", "As": "5 V (4 at 2.59 and 1 at 2.69 Å) and 4 As at 2.94 Å"}, "shortest_distances_of_other_pairs_Å": {"V–V": 3.39}, "lowest_mixture_of_other_formulas": [{"formula": "VAs", "space_group": "Cmcm", "share_of_atoms": 0.444, "formation_energy_eV_per_atom": -0.658, "structure_is_from": "the Materials Project"}, {"formula": "VSi2", "space_group": "P6_222", "share_of_atoms": 0.333, "formation_energy_eV_per_atom": -0.464, "structure_is_from": "the Materials Project"}, {"formula": "SiAs", "space_group": "Cmc2_1", "share_of_atoms": 0.222, "formation_energy_eV_per_atom": -0.124, "structure_is_by_analogy": true}], "energy_above_that_mixture_meV_per_atom": 16}, "notes_on_the_results": {"notes": ["Through its 5 As, V shares edges with 8 V, and corners with 4 V (V–As–V 135°). That count leaves out Si.", "The relaxed crystal is itself among the listed phases, one built by analogy with a form of TaSiAs.", "No lower state came from starting with parallel spins.", "It has no gap, as the valence and conduction bands overlap, by at least 0.68 eV."]}, "run_times": {"relaxation_and_ground_state": ["r²SCAN single point, 5 runs (6 atoms): from 5 s (384 k-points, light settings) to 8 s (384 k-points, spin-polarised, light settings) on 4 vCPUs (AMD EPYC), summing to 35 s.", "r²SCAN relaxation (6 atoms, 432 k-points, 5 steps): 10 s on 4 vCPUs (AMD EPYC).", "r²SCAN single point with band energies, 3 runs (6 atoms, 512 k-points): from 7 s (bands at 20 k-points) to 11 s (bands at 228 k-points) on 4 vCPUs (AMD EPYC), summing to 26 s.", "r²SCAN single point with band energies (6 atoms, 512 k-points, bands at 735 k-points): 10 s on 16 vCPUs (AMD EPYC).", "Together these used 7.4 vCPU-minutes."]}}